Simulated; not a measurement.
{"formula": "ScTi2TaC4", "space_group": "I4/mmm", "property": "orbital make-up of the electronic states", "method": {"name": "r²SCAN, with Löwdin's projections of the states", "program": "our DFT code", "known_error": "In our tests on 61 crystals, our DFT code and VASP agreed within 0.05 eV on a centre and 1 point on a share nine times in ten, but another choice of orbitals often changes a share by 10 to 60% of itself, and typically moves a centre by 0.1 eV, or by 0.3 for an early metal's d and 0.7 for a metal's p."}, "notes": ["Our DFT code projects the states on free atoms' orbitals, made orthogonal by Löwdin's method, and our own script averages over energy, so counts and shares are approximate.", "A shell's centre is the mean energy of the middle 80% of its filled states, over all its element's atoms, and its marks are the means around their 10% and 90% points. Its count includes its share of the bonds, so a formally empty shell has one too.", "Energies are from the Fermi level, and states are counted down to −17 eV. A shell may have gaps between its marks, so its centre is a mean and needn't be a level. Weight in a distant band can pull a mark far out, and the centre too.", "Densities of states are of both spins, and are converged to about 5%, except beside narrow peaks and in dips. Those at the Fermi level are averaged over about 0.1 eV, so beside a steep edge they take in its tail.", "The rest of the states lies in shells that aren't named, such as most elements' outer s, or in no orbital, as between the atoms. Most metals' empty p shells aren't projected on, so their neighbours' counts and shares take in part of that weight.", "The d shell of Sc is wide enough to take in part of the neighbours' states, so its weight in the filled states and at the Fermi level can be too high.", "These states are calculated without spin–orbit coupling, which would split Ta 5d."], "values": {"filled_shells": {"Sc 3d": {"electrons_per_atom": 1.9, "centre_eV": null, "lower_mark_eV": null, "upper_mark_eV": -1.1}, "Ti 3d": {"electrons_per_atom": 2.7, "centre_eV": null, "lower_mark_eV": null, "upper_mark_eV": -1.2}, "Ta 5d": {"electrons_per_atom": 3.6, "centre_eV": null, "lower_mark_eV": null, "upper_mark_eV": -1.9}, "C 2p": {"electrons_per_atom": 3.3, "centre_eV": -2.95, "lower_mark_eV": -4.8, "upper_mark_eV": -1.2}}, "states_at_the_fermi_level_per_eV_per_atom": 0.13, "mean_states_per_eV_per_atom_in_ranges_from_the_fermi_level": {"−1.5 to 0 eV": 0.29, "−0.3 to 0 eV": 0.12, "0 to 0.3 eV": 0.13, "0 to 1.5 eV": 0.22}, "shares_at_the_fermi_level_percent": {"C 2p": 54, "Ti 3d": 27, "Ta 5d": 10, "Sc 3d": 7, "the rest": 3}, "states_at_the_fermi_level_per_eV_per_atom_of_its_element": {"Sc 3d": 0.068, "Ti 3d": 0.14, "Ta 5d": 0.1, "C 2p": 0.14}}, "structure": {"cell": {"a": 4.43, "c": 8.893}, "sites": [["Sc", "2a", 0, 0, 0], ["Ti", "4d", 0, 0.5, 0.25], ["Ta", "2b", 0, 0, 0.5], ["C", "4c", 0, 0.5, 0], ["C", "4e", 0, 0, 0.2555]], "relaxed_in": "r²SCAN", "starting_structure": "a calculated one from the Alexandria database"}, "ground_state": {"method": "r²SCAN", "program": "our DFT code", "energy_above_hull_meV_per_atom": 41, "magnetic_order": "none"}, "notes_on_the_results": {"notes": ["Part of Sc 3d lies far down, among the s bands, which pull its lower mark down to −9.9 eV, and can pull its centre too, which comes out at −3.28 eV, so neither is given as a value.", "Part of Ti 3d lies far down, among the s bands, which pull its lower mark down to −7.8 eV, and can pull its centre too, which comes out at −2.90 eV, so neither is given as a value.", "Part of Ta 5d lies far down, among the s bands, which pull its lower mark down to −10.4 eV, and can pull its centre too, which comes out at −4.17 eV, so neither is given as a value.", "Within 1.5 eV of the Fermi level the density of states, per eV and atom and averaged over about 0.1 eV, is highest (0.47) at −1.45 eV. Within 1.5 eV of the Fermi level it is lowest (0.12) at +0.10 eV."]}, "run_times": {"this_property": ["Our DFT code, r²SCAN single point with density of states (8 atoms, 9×9×9 k-mesh, 17×17×17 k-mesh for the density of states): 12 s on 16 vCPUs (AMD EPYC)."]}}